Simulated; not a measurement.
{"formula": "La2MgNi2", "space_group": "P4/mbm", "property": "plasma frequency and Fermi velocity", "method": {"name": "r²SCAN", "program": "The DFT code and BoltzTraP2 26.3.1", "known_error": "In our tests on 28 metals, its plasma frequencies missed the measured ones by 13% in the median and were mostly too high, most of all in the magnets Fe and FeSn, at 1.7 and 2.6 times the measured."}, "notes": ["BoltzTraP2 interpolated the bands from 240 irreducible k-points. The sums over the Fermi surface are at 300 K, without spin–orbit coupling. The plasma frequency is Drude's, unscreened. All electrons are taken to have one mean free path λ, which isn't calculated. Correlations that make electrons heavier are left out."], "caution": "The crystal's structure or ground state is in some doubt; see the notes after the results.", "values": {"plasma_frequency_eV": 3.27, "rms_fermi_velocity_1e5_m_per_s": 3.68, "resistivity_times_mean_free_path_1e-16_ohm_m2": 17.7, "lowest_plasma_frequency_eV": 3.08, "highest_plasma_frequency_eV": 3.63, "resistivity_times_mean_free_path_along_best_axis_1e-16_ohm_m2": 13.9, "resistivity_times_mean_free_path_along_worst_axis_1e-16_ohm_m2": 20.6}, "structure": {"cell": {"a": 7.632, "c": 3.889}, "sites": [["La", "4g", 0.1731, 0.6731, 0], ["Mg", "2b", 0, 0, 0.5], ["Ni", "4h", 0.3805, 0.8805, 0.5]], "relaxed_in": "r²SCAN", "starting_structure": "a calculated one from the Materials Project"}, "ground_state": {"method": "r²SCAN", "program": "dft", "energy_above_hull_meV_per_atom": 0, "magnetic_order": "none"}, "notes_on_the_results": {"notes": ["The plasma frequency is 3.08 eV in the ab plane and 3.63 along c, with a root mean square of 3.27.", "The resistivity times λ is 20.6 × 10⁻¹⁶ Ω m² in the ab plane and 13.9 along c, with a harmonic mean of 17.7.", "The remaining notes are on the crystal's structure and ground state.", "Learned potentials relaxed some other structures of this formula and put them higher, and DFT didn't calculate them, so one may still be lower."]}, "run_times": {"this_property": ["r²SCAN single point with band energies (10 atoms, 192 k-points, bands at 48 k-points): 28 s on 4 vCPUs (Intel Xeon).", "r²SCAN single point with band energies, 4 runs (10 atoms, 192 k-points): from 11 s (bands at 105 k-points) to 22 s (bands at 320 k-points) on 16 vCPUs (AMD EPYC), summing to 70 s.", "BoltzTraP2, band interpolation and Boltzmann transport, 3 runs (10 atoms, 8 bands): from 2 s (48 irreducible k-points) to 5 s (240 irreducible k-points) on 4 vCPUs (AMD EPYC), summing to 10 s.", "Together these used 21 vCPU-minutes."]}}